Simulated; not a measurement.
{"formula": "Zn2NiWO6", "space_group": "P2_1/c", "property": "effective masses", "method": {"name": "r²SCAN+U without spin–orbit coupling or phonons, as the bare bands' conductivity masses, averaged over each edge's carriers at 300 K", "program": "The DFT code and BoltzTraP2 26.3.1"}, "notes": ["A carrier's mass is the harmonic mean over directions.", "The distance to the next band is the least at one k-point, among the states within 0.1 eV of the edge.", "Spin–orbit coupling on its heavy atoms can change the masses markedly.", "The moments are held in their order, which a real crystal may have lost at 300 K. Another order, even of nearly the same energy, can halve or double a heavy mass.", "These masses can depend strongly on the U, and with the same U two codes differed by a quarter in one of our tests. Real carriers in such a crystal may hop as small polarons, which are left out.", "The remaining notes are on the crystal's structure and ground state.", "In our tests on oxides of divalent Mn or Ni, the gap in r²SCAN with a U was mostly too narrow, by up to 1.8 eV.", "r²SCAN+U can choose the wrong magnetic order, or give one to a crystal that really has none."], "caution": "Some of these results are doubtful; see the notes after them.", "structure": {"cell": {"a": 5.164, "b": 5.19, "c": 9.149, "beta": 123.45}, "sites": [["Zn", "4e", 0.2331, 0.0324, 0.7426], ["Ni", "2a", 0, 0, 0], ["W", "2d", 0.5, 0, 0.5], ["O", "4e", 0.1456, 0.0846, 0.2624], ["O", "4e", 0.236, 0.6687, 0.0545], ["O", "4e", 0.4218, 0.1869, 0.0777]], "relaxed_in": "r²SCAN+U (U = 2.4 eV on Ni and 3 eV on W)", "starting_structure": "a calculated one from the Materials Project"}, "values": {"electron_mass_mₑ": 2.0, "electron_masses_by_direction_mₑ": {"at 2° from a": 1.5, "along b": 2.2, "at 2° from the normal to the ab plane": 2.4}, "electron_density_of_states_mass_mₑ": 2.0, "effective_density_of_conduction_states_at_300_K_per_cm3": 7.2e+19, "distance_to_the_next_conduction_band_of_its_spin_eV": 0.0, "hole_mass_mₑ": 3.7, "hole_masses_by_direction_mₑ": {"along b": 2.4, "along a": 3.1, "normal to the ab plane": 14}, "hole_density_of_states_mass_mₑ": 5.9, "effective_density_of_valence_states_at_300_K_per_cm3": 3.6e+20, "distance_to_the_next_valence_band_of_its_spin_eV": 0.0}, "ground_state": {"method": "r²SCAN+U", "program": "dft", "energy_above_hull_meV_per_atom": 87, "magnetic_order": "antiferromagnetic"}, "notes_on_the_results": {"notes": ["Two bands of one spin meet at the valence top, to within 5 meV.", "The magnetic cell is twice as large as the crystal's primitive cell. That folds the bands, so the next band can be the same one, brought from another wavevector."], "on_the_method": {"known_error": "We have no test on magnets or on bands as narrow as its holes', whose masses depend strongly on the functional and the U, and whose real carriers often hop as small polarons."}}, "run_times": {"this_property": ["r²SCAN+U single point with band energies, 9 runs (40 atoms, 96 k-points, spin-polarised): from 43 s (bands at 1 k-point) to 3.7 min (bands at 255 k-points) on 16 vCPUs (AMD EPYC), summing to 21 min.", "BoltzTraP2, band interpolation and Boltzmann transport (40 atoms, 22 bands, 531 irreducible k-points): 8 s on 4 vCPUs (AMD EPYC).", "Together these used 5.6 vCPU-hours."]}}